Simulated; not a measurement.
{"formula": "LaSe2", "space_group": "P2_1/c", "property": "electronic permittivity and Born charges", "method": {"name": "HSE06 perturbation theory, with the ions held, on the structure from r²SCAN+rVV10", "program": "dft", "known_error": "In our tests of HSE06 on 19 crystals without moments, the electronic permittivity was typically 2% from the measured one, and at worst 35% too low."}, "notes": ["Those differ slightly, which adds to the error of any difference between the runs, and can by itself fail a check.", "The structure's stability wasn't tested in HSE06."], "caution": "Some of these results are doubtful; see the notes after them.", "structure": {"cell": {"a": 8.585, "b": 4.262, "c": 8.516, "beta": 90.16}, "sites": [["La", "4e", 0.2236, 0.2211, 0.3727], ["Se", "4e", 0.1344, 0.7418, 0.1253], ["Se", "4e", 0.4978, 0.6762, 0.384]], "relaxed_in": "r²SCAN+rVV10", "starting_structure": "a calculated one from the Materials Project"}, "values": {"electronic_permittivity": null, "refractive_index": null, "principal_refractive_indices": null, "birefringence": null, "reflectance_below_the_gap": null, "electronic_polarisability_Å3_per_formula_unit": null, "electronic_permittivity_tensor": null, "born_charges_e": null}, "ground_state": {"method": "r²SCAN+rVV10", "program": "dft", "energy_above_hull_meV_per_atom": 0, "magnetic_order": "none"}, "notes_on_the_results": {"notes": ["The numbers that follow are only as calculated, and are too unsure to count as results. The response to a field didn't converge with the k-points of our usual mesh, and a run on a finer one gave no result.", "Electronic permittivity ε∞, with the ions held: 9.51 along b, and from 7.44 to 11.82 in the plane of a and c, with a mean of 9.59. Well below the gap and above the vibrations, the mean gives a refractive index of 3.097, and the birefringence is 0.711.", "Born charges in e, as means over directions: La +4.15, Se1 −2.70 (principal values −3.06, −2.80 and −2.24), Se2 −1.45 (principal values −3.20, −2.03 and +0.89).", "Where the gap without exact exchange is narrow or closed, as it is here, HSE06's electronic permittivity can be far off.", "The remaining notes are on the crystal's structure and ground state.", "In r²SCAN+rVV10, a gap as narrow as this crystal's is often half the real one, or less."]}, "run_times": {"this_property": ["HSE06 single point (12 atoms, 24 k-points): 28 s on 16 vCPUs (AMD EPYC).", "HSE06 DFPT permittivity and Born charges with their ground state (12 atoms, 24 k-points): 17 min on 32 vCPUs (AMD EPYC).", "r²SCAN DFPT permittivity and Born charges with their ground state (12 atoms, 24 k-points): 84 s on 16 vCPUs (AMD EPYC).", "r²SCAN DFPT permittivity and Born charges with their ground state (12 atoms, 72 k-points, 270-point k-mesh for the density and further k-points of its own for the field's response): 2.6 min on 16 vCPUs (AMD EPYC).", "HSE06 DFPT permittivity and Born charges with their ground state, unfinished (12 atoms, 96 k-points): 10 h on 32 vCPUs (AMD EPYC).", "Together these used 330 vCPU-hours."]}}